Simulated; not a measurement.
{"formula": "Sc2CuAl8", "space_group": "P4/mmm", "property": "relaxed structure and formation energy", "method": {"name": "r²SCAN", "program": "dft", "known_error": "On alloys and other crystals with few anions or none in our tests, it missed measured formation enthalpies by 0.05 eV per atom and volumes by 1.5% on average. Its competing phases and elements may have used any of our builds. Put on one zero, their energies agreed within 0.13 meV per atom in nine of ten, but about one magnetic run in fifty ended in another state."}, "notes": ["A learned potential took the relaxation's first steps, and DFT finished it. No distortion of lower symmetry was looked for, except any that an order of spins or orbitals brings, so the crystal may be unstable against one.", "The hull is built from a list of measured and predicted phases of these elements, in the same method. Most of those were relaxed by a learned potential and then loosely by DFT, which in a few left the potential's cell as it was.", "In our tests the cohesive energies of 22 transition metals missed by 0.4 eV per atom on average, and a compound carries its elements' errors in proportion.", "The states at the Fermi level are averaged over about 0.1 eV.", "A label such as Al1 counts that element's sites, in the structure's order.", "The formation energy is relative to hcp Sc (ferromagnetic in r²SCAN, unlike the real metal; the moments lower that metal by about 40 meV per Sc atom), fcc Cu and fcc Al.", "Our list of phases has no other structure of this formula, so none was compared."], "values": {"formation_energy_eV_per_atom": -0.373, "energy_above_hull_meV_per_atom": 34, "cohesive_energy_eV_per_atom": 4.07, "band_gap_eV": 0.0, "states_at_fermi_level_per_eV_per_atom": 0.36, "unenhanced_sommerfeld_coefficient_mJ_per_K2_per_mol_of_atoms": 0.86, "density_g_per_cm3": 3.33, "volume_Å3_per_atom": 16.73, "magnetic_order": "none", "dimensions_of_bonding": 3, "is_polar": false, "nearest_neighbours_Å": {"Cu–Al": 2.48, "Al–Al": 2.76, "Sc–Al": 2.88}, "neighbours": {"Sc": "12 Al (8 at 2.88 and 4 at 2.92 Å) [cuboctahedron]", "Cu": "8 Al at 2.48 Å [cube]", "Al1": "4 Sc at 2.88 Å and 8 Al at 2.92 Å [cuboctahedron]", "Al2": "8 Al (4 at 2.84 and 4 at 2.92 Å) and 4 Sc at 2.92 Å [cuboctahedron]", "Al3": "2 Cu at 2.48 Å (113° apart), 7 Al (1 at 2.76, 2 at 2.84 and 4 at 2.92 Å) and 2 Sc at 2.88 Å"}, "shortest_distances_of_other_pairs_Å": {"Sc–Cu": 3.38}, "lowest_mixture_of_other_formulas": [{"formula": "ScAl3", "space_group": "Pm-3m", "share_of_atoms": 0.727, "formation_energy_eV_per_atom": -0.481, "structure_is_from": "the Materials Project"}, {"formula": "CuAl2", "space_group": "Fm-3m", "share_of_atoms": 0.273, "formation_energy_eV_per_atom": -0.211, "structure_is_from": "the Materials Project"}], "energy_above_that_mixture_meV_per_atom": 34}, "structure": {"cell": {"a": 4.136, "c": 10.759}, "sites": [["Sc", "2g", 0, 0, 0.3138], ["Cu", "1a", 0, 0, 0], ["Al", "2e", 0, 0.5, 0.5], ["Al", "2h", 0.5, 0.5, 0.309], ["Al", "4i", 0, 0.5, 0.1281]], "relaxed_in": "r²SCAN", "before_relaxation": {"source": "a calculated one from the Alexandria database", "space_group": "P4/mmm", "cell": {"a": 4.162, "c": 10.834}, "sites": [["Sc", "2g", 0, 0, 0.3148], ["Cu", "1a", 0, 0, 0], ["Al", "2e", 0, 0.5, 0.5], ["Al", "2h", 0.5, 0.5, 0.3081], ["Al", "4i", 0, 0.5, 0.1282]]}}, "notes_on_the_results": {"notes": ["The relaxed crystal is itself among the listed phases, one from Alexandria.", "No lower state came from starting with parallel or opposed spins."]}, "run_times": {"relaxation_and_ground_state": ["The learned potential PET-MAD, first guess at the structure, which DFT may not use (11 atoms): 12 s on 4 vCPUs (AMD EPYC).", "r²SCAN single point, 8 runs (11 atoms): from 6 s (196 k-points, light settings) to 17 s (196 k-points, spin-polarised, light settings) on 4 vCPUs (AMD EPYC), summing to 74 s.", "r²SCAN single point, 4 runs (22 atoms, spin-polarised, light settings): from 6 s (100 k-points) to 11 s (108 k-points) on 16 vCPUs (AMD EPYC), summing to 33 s.", "r²SCAN relaxation (11 atoms, 196 k-points, 5 steps): 9 s on 16 vCPUs (AMD EPYC).", "r²SCAN single point with band energies (11 atoms, 256 k-points, bands at 126 k-points): 8 s on 16 vCPUs (AMD EPYC).", "Together these used 19 vCPU-minutes."]}}